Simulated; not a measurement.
{"formula": "CuNiGe2O6", "space_group": "C2/c", "property": "effective masses", "method": {"name": "r²SCAN+U without spin–orbit coupling or phonons, as the bare bands' conductivity masses, averaged over each edge's carriers at 300 K", "program": "The DFT code and BoltzTraP2 26.3.1"}, "notes": ["A carrier's mass is the harmonic mean over directions.", "The distance to the next band is the least at one k-point, among the states within 0.1 eV of the edge.", "The moments are held in their order, which a real crystal may have lost at 300 K. Another order, even of nearly the same energy, can halve or double a heavy mass.", "Values are capped at 50 mₑ. A heavier mass is only rough, and the interpolation's noise can make it far too light.", "These masses can depend strongly on the U, and with the same U two codes differed by a quarter in one of our tests. Real carriers in such a crystal may hop as small polarons, which are left out.", "The remaining notes are on the crystal's structure and ground state.", "r²SCAN binds monovalent Cu in oxides too weakly against divalent Cu and the metal, by about 0.1 eV for each Cu atom in our test against measurement. So it makes Cu₂O unstable against CuO and Cu, though the real one is stable.", "r²SCAN+U can choose the wrong magnetic order, or give one to a crystal that really has none."], "caution": "Some of these results are doubtful; see the notes after them.", "values": {"electron_mass_mₑ": 8.5, "electron_masses_by_direction_mₑ": {"along c": 3.6, "along b": 20, "normal to the bc plane": 46}, "electron_density_of_states_mass_mₑ": 9.7, "effective_density_of_conduction_states_at_300_K_per_cm3": 7.6e+20, "distance_to_the_next_conduction_band_of_its_spin_eV": 0.0, "hole_mass_mₑ": 10, "hole_masses_by_direction_mₑ": {"at 2° from [10−1]": 4.6, "along b": 15, "at 22° from the normal to the ab plane": "over 50"}, "hole_density_of_states_mass_mₑ": 10, "effective_density_of_valence_states_at_300_K_per_cm3": 8.4e+20, "distance_to_the_next_valence_band_of_its_spin_eV": 0.0}, "structure": {"cell": {"a": 9.73, "b": 8.973, "c": 5.149, "beta": 103.64}, "sites": [["Cu", "4e", 0, 0.2335, 0.25], ["Ni", "4e", 0, 0.5902, 0.25], ["Ge", "8f", 0.1989, 0.0934, 0.7735], ["O", "8f", 0.1155, 0.248, 0.6068], ["O", "8f", 0.1168, 0.4128, 0.1344], ["O", "8f", 0.1389, 0.0674, 0.073]], "relaxed_in": "r²SCAN+U (U = 2.4 eV on Ni)", "starting_structure": "a calculated one from the Alexandria database"}, "ground_state": {"method": "r²SCAN+U", "program": "dft", "energy_above_hull_meV_per_atom": 48, "magnetic_order": "antiferromagnetic"}, "notes_on_the_results": {"notes": ["Holes: 4.59 mₑ at 2° from [10−1], 15.3 along b and 92 at 22° from the normal to the ab plane, with a harmonic mean of 10.2. Their density-of-states mass, with all bands and valleys, is 10.4 mₑ. At the edge's own wavevector, the next band of its spin lies 0.04 eV lower. Among the states within 0.1 eV of the edge, that vertical distance falls to zero.", "The gap of these bands, 1.15 eV, is well under HSE06's, 3.52, but HSE06 can overstate the gaps of such compounds, so either may be the nearer.", "The magnetic cell is twice as large as the crystal's primitive cell. That folds the bands, so the next band can be the same one, brought from another wavevector.", "The remaining notes are on the crystal's structure and ground state.", "The crystal has moments on Cu, which has no U, and in our tests on such compounds the gap in r²SCAN+U was typically a third of HSE06's."], "on_the_method": {"known_error": "We have no test on magnets or on bands as narrow as its electrons' and holes', whose masses depend strongly on the functional and the U, and whose real carriers often hop as small polarons."}}, "run_times": {"this_property": ["r²SCAN+U single point with band energies, 9 runs (40 atoms, 90 k-points, spin-polarised): from 22 s (bands at 12 k-points) to 4.0 min (bands at 144 k-points) on 16 vCPUs, summing to 16 min.", "BoltzTraP2, band interpolation and Boltzmann transport (40 atoms, 10 bands, 308 irreducible k-points): 5 s on 4 vCPUs (AMD EPYC).", "Together these used 4.2 vCPU-hours."]}}